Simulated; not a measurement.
{"material": "amorphous Mg₁O₀.₇₃N₀.₁₈ on monolayer WSe₂", "family": "amorphous insulators on monolayer channels", "design": {"channel": "WSe2", "host": "Mg", "guest": null, "share": 0.3, "nitrogen": 0.2}, "what": "one periodic stack of amorphous Mg₁O₀.₇₃N₀.₁₈ and monolayer WSe₂, with two interfaces", "formula": "Mg84W12H8N16O64Se24", "method": "A stack is periodic, with one perfect trigonal prismatic sheet of 12 formula units between the two faces of a film of the insulator. The film was melted and quenched alone by the learned potential PET-MAD, with every mass set to 25 u, and four hydrogens on each face, which extra anions balance (two H₂O in an oxide). Restraints kept it within 21 Å, the anions apart, and each hydrogen on an anion near its face. That potential, with D3's dispersion, laid the sheet on the film and set the stack's height. Then r²SCAN+rVV10 relaxed its atoms for up to about eight steps at Γ, and r²SCAN at one other k-point lined up the sheet and the film's middle by the potentials at their atoms. The insulator's edges are medians over 6 cells of the glass alone, which PET-MAD quenched and r²SCAN relaxed. They are from PBE0 with 1/ε∞ of exact exchange, in one snapshot of PET-MAD's zero-point and 300 K vibrations. The sheet is cut from the 2H crystal, as r²SCAN+rVV10 relaxes that. Its edges are the free sheet's in HSE06, each moved as spin–orbit coupling moves r²SCAN's. The code is our DFT code, but for the crystal, the spin–orbit shifts and the glass's ε∞, which are VASP's.", "check_against_measurements": {"summary": "This method failed its check, against 20 barriers for holes by photoemission on MoS₂ and WS₂ of one or more layers. A change of insulator was 1.31 eV off (root mean square), where 0.5 was allowed and predicting no change gives 1.28. The values were 1.0 eV off, and the worst, one each of TiO₂ and ZnO, 2.5 eV. Three changes of channel on silica were 0.95 eV off, against 0.57. Six conduction edges by internal photoemission were from 0.4 eV too low to 1.4 eV too high. These figures are from before hydrogen was tethered to the anions in the melt. The channel's gap, which the barrier for electrons subtracts, is unchecked, as are the density, the permittivity and the bonds.", "properties": {}}, "caveats": ["The barriers rest on the dipoles of the film's faces, which the potential and the assumed amount of hydrogen set, and the standard errors leave that out. The potential feels no long-range field, and nothing keeps a film unpolarised. So a stack's barriers are for the film's middle, between faces whose own can differ by 2 eV. An insulator that is grown on a sheet may meet it quite differently, and its screening of the sheet's gap isn't included.", "A stack has a gap if r²SCAN gives it over 0.3 eV at its one k-point. The others are averaged in, and the mean is unsound if they are the majority.", "By our own rule, a cell is partly crystallised if its cations' strongest Bragg peak is over half a perfect crystal's. Glassy ones have 0.15 to 0.4 of it, and some lie between.", "The hybrid's gaps of these glasses can miss those of real films by about 2 eV either way. Silica's is 9.9 eV against a measured 8.9 (Afanas'ev and Stesmans, 2000).", "The quick quench leaves defects in some films, such as molecules of water, or silicon with under four anions."], "this_stack": {"electron_barrier_ev": 2.162, "hole_barrier_ev": -0.106, "r2scan_gap_at_one_k_point_ev": 0.488}, "mean_of_all_stacks": {"electron_barrier_ev": 1.751, "hole_barrier_ev": 0.305, "percent_with_a_gap": 93.75}, "partly_crystallised": false, "strongest_bragg_peak_of_the_cations": 0.155, "closest_pair_across_without_hydrogen": {"atoms": "Se–Mg", "angstrom": 2.61}, "hydrogens_on_no_anion": 0, "quench_ps": 15.6, "structure_from_learned_potential": {"lattice_angstrom": [[11.424, 0.0, 0.0], [-5.712, 9.894, 0.0], [0.0, 0.0, 26.934]], "sites_fractional": [["W", 0.1723, 0.6606, 0.0489], ["Se", 0.8387, 0.3277, 0.9867], ["Se", 0.8369, 0.327, 0.1106], ["W", 0.3396, 0.9944, 0.0499], ["Se", 0.006, 0.6624, 0.9872], ["Se", 0.0056, 0.6601, 0.1102], ["W", 0.1709, 0.1622, 0.0497], ["Se", 0.8383, 0.8289, 0.987], ["Se", 0.8355, 0.8295, 0.1102], ["W", 0.3368, 0.4938, 0.0486], ["Se", 0.0037, 0.1619, 0.988], ["Se", 0.0024, 0.161, 0.1107], ["W", 0.5037, 0.8279, 0.0487], ["Se", 0.171, 0.4944, 0.9867], ["Se", 0.171, 0.4939, 0.1109], ["W", 0.5011, 0.3249, 0.0485], ["Se", 0.1718, 0.9924, 0.9901], ["Se", 0.1701, 0.9938, 0.1113], ["W", 0.6702, 0.664, 0.0482], ["Se", 0.3361, 0.3265, 0.9869], ["Se", 0.3375, 0.3284, 0.111], ["W", 0.8357, 0.995, 0.0483], ["Se", 0.5026, 0.6611, 0.9867], ["Se", 0.5035, 0.6612, 0.1103], ["W", 0.6701, 0.1611, 0.0481], ["Se", 0.3376, 0.8284, 0.9872], ["Se", 0.3379, 0.8269, 0.1112], ["W", 0.8399, 0.494, 0.0483], ["Se", 0.5027, 0.1597, 0.9866], ["Se", 0.5053, 0.1621, 0.1108], ["W", 0.0023, 0.8266, 0.0498], ["Se", 0.6708, 0.4941, 0.9876], ["Se", 0.6702, 0.4947, 0.1075], ["W", 0.0044, 0.3288, 0.0489], ["Se", 0.6691, 0.9936, 0.9863], ["Se", 0.6702, 0.9951, 0.1101], ["Mg", 0.0465, 0.9156, 0.4683], ["O", 0.1467, 0.7543, 0.357], ["O", 0.4469, 0.4917, 0.6147], ["Mg", 0.5632, 0.945, 0.2821], ["Mg", 0.5603, 0.9214, 0.6568], ["Mg", 0.0948, 0.3196, 0.2987], ["O", 0.4474, 0.7497, 0.699], ["O", 0.148, 0.8563, 0.6596], ["O", 0.9153, 0.7541, 0.207], ["Mg", 0.8642, 0.147, 0.4962], ["Mg", 0.9643, 0.2801, 0.788], ["Mg", 0.746, 0.8514, 0.4764], ["Mg", 0.9996, 0.0109, 0.7663], ["N", 0.0516, 0.6975, 0.5579], ["Mg", 0.4053, 0.7472, 0.7703], ["O", 0.2151, 0.6201, 0.6411], ["O", 0.331, 0.6944, 0.4304], ["O", 0.9303, 0.8388, 0.7276], ["O", 0.1838, 0.0456, 0.7924], ["Mg", 0.8769, 0.903, 0.6643], ["Mg", 0.8255, 0.1088, 0.29], ["Mg", 0.5833, 0.409, 0.8437], ["N", 0.0162, 0.5219, 0.4512], ["O", 0.6309, 0.1036, 0.608], ["Mg", 0.5565, 0.4428, 0.7473], ["O", 0.6508, 0.3648, 0.6188], ["O", 0.8791, 0.2077, 0.4281], ["O", 0.477, 0.0833, 0.8043], ["Mg", 0.8642, 0.3264, 0.8755], ["O", 0.1243, 0.4747, 0.3404], ["O", 0.5822, 0.0727, 0.2301], ["Mg", 0.6249, 0.1532, 0.8481], ["Mg", 0.928, 0.4726, 0.2675], ["O", 0.3047, 0.5714, 0.8031], ["Mg", 0.0999, 0.0612, 0.3142], ["O", 0.2213, 0.9067, 0.4548], ["Mg", 0.9282, 0.6004, 0.4985], ["Mg", 0.5662, 0.1801, 0.3688], ["Mg", 0.6043, 0.6582, 0.3941], ["O", 0.0303, 0.0762, 0.6379], ["O", 0.4442, 0.6215, 0.3542], ["O", 0.7101, 0.8912, 0.2836], ["Mg", 0.7326, 0.9565, 0.8159], ["Mg", 0.2512, 0.051, 0.4059], ["N", 0.8131, 0.7403, 0.6127], ["O", 0.81, 0.2647, 0.5285], ["O", 0.2588, 0.0488, 0.3354], ["Mg", 0.9703, 0.4657, 0.3792], ["Mg", 0.7511, 0.7224, 0.824], ["O", 0.4136, 0.2296, 0.4064], ["N", 0.8651, 0.7548, 0.4825], ["Mg", 0.1181, 0.4255, 0.4855], ["O", 0.5624, 0.3017, 0.3137], ["N", 0.6006, 0.7673, 0.7954], ["Mg", 0.7887, 0.3661, 0.6626], ["O", 0.079, 0.6564, 0.2628], ["Mg", 0.1675, 0.017, 0.6249], ["Mg", 0.0376, 0.1984, 0.4009], ["O", 0.3502, 0.1677, 0.6157], ["N", 0.7788, 0.9829, 0.5406], ["Mg", 0.4645, 0.5781, 0.8268], ["Mg", 0.3994, 0.4898, 0.545], ["Mg", 0.6806, 0.5889, 0.4913], ["Mg", 0.297, 0.8115, 0.6856], ["Mg", 0.0758, 0.7869, 0.7261], ["Mg", 0.8011, 0.1311, 0.6999], ["N", 0.9186, 0.558, 0.6922], ["Mg", 0.6536, 0.4812, 0.2825], ["O", 0.5648, 0.6687, 0.5132], ["O", 0.7384, 0.2532, 0.7264], ["N", 0.7979, 0.1378, 0.8499], ["Mg", 0.2126, 0.8689, 0.5309], ["Mg", 0.1687, 0.6167, 0.5728], ["O", 0.2057, 0.8893, 0.8706], ["Mg", 0.2084, 0.6566, 0.311], ["Mg", 0.8551, 0.5409, 0.8459], ["Mg", 0.8214, 0.1789, 0.5893], ["N", 0.9574, 0.454, 0.8202], ["Mg", 0.8238, 0.9016, 0.3486], ["O", 0.0934, 0.4123, 0.7359], ["Mg", 0.5662, 0.3163, 0.4601], ["O", 0.2639, 0.5479, 0.5322], ["O", 0.755, 0.4288, 0.2357], ["Mg", 0.3823, 0.3237, 0.6559], ["Mg", 0.2429, 0.2172, 0.8411], ["O", 0.58, 0.498, 0.4297], ["O", 0.8968, 0.9359, 0.8298], ["Mg", 0.0659, 0.2356, 0.6855], ["O", 0.2492, 0.29, 0.7081], ["Mg", 0.4313, 0.0022, 0.4685], ["Mg", 0.9649, 0.1176, 0.8651], ["N", 0.9291, 0.2926, 0.2577], ["Mg", 0.2763, 0.9053, 0.3103], ["O", 0.0483, 0.2382, 0.5225], ["Mg", 0.8042, 0.6424, 0.7219], ["O", 0.5183, 0.7975, 0.5995], ["Mg", 0.8152, 0.8041, 0.2513], ["Mg", 0.0914, 0.7823, 0.2135], ["Mg", 0.3833, 0.3731, 0.4337], ["Mg", 0.9956, 0.0739, 0.566], ["O", 0.1171, 0.0913, 0.8918], ["Mg", 0.3962, 0.6334, 0.6394], ["Mg", 0.0526, 0.9141, 0.8557], ["O", 0.955, 0.1092, 0.3371], ["Mg", 0.7084, 0.4782, 0.3771], ["Mg", 0.568, 0.6725, 0.298], ["Mg", 0.2386, 0.3933, 0.7704], ["Mg", 0.5062, 0.162, 0.6422], ["Mg", 0.839, 0.4381, 0.7592], ["Mg", 0.618, 0.7586, 0.7199], ["O", 0.2234, 0.2616, 0.3075], ["Mg", 0.6661, 0.2953, 0.5529], ["O", 0.1009, 0.0787, 0.4292], ["O", 0.3628, 0.3261, 0.5058], ["Mg", 0.1713, 0.7194, 0.4269], ["O", 0.2065, 0.3651, 0.4305], ["Mg", 0.7676, 0.5766, 0.197], ["O", 0.951, 0.8671, 0.3086], ["O", 0.5005, 0.168, 0.5105], ["O", 0.9376, 0.129, 0.7402], ["Mg", 0.5428, 0.1405, 0.7383], ["O", 0.1045, 0.2556, 0.8217], ["Mg", 0.985, 0.6909, 0.6308], ["Mg", 0.8284, 0.3484, 0.4635], ["N", 0.2289, 0.7724, 0.7601], ["O", 0.7268, 0.9378, 0.6821], ["Mg", 0.272, 0.5288, 0.3891], ["Mg", 0.4043, 0.7114, 0.4985], ["N", 0.6849, 0.8662, 0.4039], ["Mg", 0.6489, 0.5458, 0.6298], ["Mg", 0.7135, 0.0623, 0.395], ["O", 0.7002, 0.3222, 0.4114], ["Mg", 0.3509, 0.1735, 0.5449], ["O", 0.5191, 0.0111, 0.4069], ["O", 0.9204, 0.2851, 0.6486], ["O", 0.6975, 0.3428, 0.8729], ["O", 0.6023, 0.5813, 0.8752], ["O", 0.3963, 0.8738, 0.5218], ["O", 0.3942, 0.8225, 0.3121], ["Mg", 0.3738, 0.2446, 0.3296], ["Mg", 0.6781, 0.7913, 0.577], ["Mg", 0.5707, 0.959, 0.5578], ["Mg", 0.1704, 0.1977, 0.489], ["Mg", 0.6729, 0.2452, 0.2674], ["N", 0.132, 0.0094, 0.5402], ["Mg", 0.2899, 0.9385, 0.8042], ["Mg", 0.1384, 0.5746, 0.7886], ["N", 0.409, 0.3658, 0.8047], ["O", 0.6215, 0.591, 0.6991], ["O", 0.4601, 0.0032, 0.6863], ["O", 0.6891, 0.6188, 0.3363], ["O", 0.9022, 0.7209, 0.8729], ["Mg", 0.3227, 0.2015, 0.7514], ["Mg", 0.4726, 0.8164, 0.383], ["N", 0.6283, 0.6119, 0.2363], ["O", 0.7273, 0.4482, 0.5043], ["Mg", 0.9801, 0.7106, 0.3212], ["Mg", 0.0611, 0.4939, 0.6802], ["O", 0.2547, 0.9333, 0.2379], ["O", 0.4833, 0.2658, 0.709], ["O", 0.8674, 0.5141, 0.3339], ["Mg", 0.9395, 0.8, 0.5535], ["O", 0.6751, 0.1159, 0.3235], ["N", 0.735, 0.5375, 0.7888], ["H", 0.9356, 0.2872, 0.2199], ["H", 0.5656, 0.5995, 0.2072], ["H", 0.5814, 0.0624, 0.1947], ["H", 0.3299, 0.0065, 0.2214], ["H", 0.601, 0.5993, 0.91], ["H", 0.8754, 0.7208, 0.9068], ["H", 0.1925, 0.8096, 0.8872], ["H", 0.1453, 0.0871, 0.925]]}, "structure_after_r2scan": {"lattice_angstrom": [[11.424, 0.0, 0.0], [-5.712, 9.894, 0.0], [0.0, 0.0, 26.934]], "sites_fractional": [["W", 0.2172, 0.7022, 0.0489], ["Se", 0.8843, 0.3686, 0.9861], ["Se", 0.8831, 0.3686, 0.1106], ["W", 0.3858, 0.0352, 0.0499], ["Se", 0.0518, 0.7034, 0.9866], ["Se", 0.0505, 0.7018, 0.111], ["W", 0.2164, 0.2028, 0.0493], ["Se", 0.8843, 0.8703, 0.9861], ["Se", 0.8827, 0.8707, 0.1109], ["W", 0.3836, 0.5348, 0.0487], ["Se", 0.0501, 0.2046, 0.9871], ["Se", 0.0488, 0.2021, 0.111], ["W", 0.5502, 0.8691, 0.049], ["Se", 0.2174, 0.5362, 0.9866], ["Se", 0.2174, 0.5353, 0.111], ["W", 0.5468, 0.3646, 0.0476], ["Se", 0.2192, 0.0341, 0.9895], ["Se", 0.2164, 0.0352, 0.1115], ["W", 0.7176, 0.7056, 0.0483], ["Se", 0.3812, 0.3671, 0.986], ["Se", 0.3837, 0.3683, 0.1108], ["W", 0.8828, 0.0364, 0.0481], ["Se", 0.5493, 0.7031, 0.9868], ["Se", 0.5506, 0.7022, 0.1109], ["W", 0.716, 0.2021, 0.0482], ["Se", 0.3838, 0.869, 0.9869], ["Se", 0.3837, 0.8675, 0.1116], ["W", 0.886, 0.536, 0.0482], ["Se", 0.5482, 0.1991, 0.9858], ["Se", 0.5514, 0.2031, 0.1113], ["W", 0.0482, 0.8675, 0.0495], ["Se", 0.7167, 0.5352, 0.9867], ["Se", 0.7145, 0.534, 0.1072], ["W", 0.0504, 0.3698, 0.0489], ["Se", 0.7153, 0.035, 0.9861], ["Se", 0.7175, 0.0367, 0.1107], ["Mg", 0.0422, 0.9203, 0.4702], ["O", 0.1314, 0.7438, 0.3548], ["O", 0.4386, 0.4904, 0.6128], ["Mg", 0.554, 0.909, 0.283], ["Mg", 0.5504, 0.9185, 0.6567], ["Mg", 0.1064, 0.3228, 0.289], ["O", 0.4394, 0.7467, 0.6993], ["O", 0.1383, 0.8521, 0.6599], ["O", 0.8826, 0.7238, 0.1935], ["Mg", 0.8601, 0.1504, 0.4928], ["Mg", 0.9573, 0.2774, 0.7867], ["Mg", 0.7384, 0.855, 0.4788], ["Mg", 0.9868, 0.0028, 0.7659], ["N", 0.0478, 0.6961, 0.5581], ["Mg", 0.3956, 0.742, 0.7706], ["O", 0.2084, 0.6156, 0.6407], ["O", 0.3186, 0.6874, 0.4263], ["O", 0.9184, 0.8327, 0.7272], ["O", 0.1729, 0.0408, 0.7927], ["Mg", 0.8697, 0.8994, 0.6631], ["Mg", 0.8267, 0.0845, 0.2887], ["Mg", 0.5722, 0.4025, 0.8444], ["N", 0.9975, 0.5179, 0.4487], ["O", 0.6197, 0.1012, 0.6068], ["Mg", 0.5461, 0.4375, 0.7476], ["O", 0.641, 0.3616, 0.6203], ["O", 0.8745, 0.213, 0.421], ["O", 0.4693, 0.0776, 0.8054], ["Mg", 0.8558, 0.3203, 0.8759], ["O", 0.1093, 0.461, 0.3353], ["O", 0.5546, 0.0219, 0.2276], ["Mg", 0.6136, 0.148, 0.8508], ["Mg", 0.9172, 0.4366, 0.2674], ["O", 0.2945, 0.5663, 0.8039], ["Mg", 0.0867, 0.0397, 0.3065], ["O", 0.2135, 0.9058, 0.4534], ["Mg", 0.9239, 0.602, 0.5002], ["Mg", 0.5492, 0.1901, 0.3733], ["Mg", 0.6005, 0.663, 0.4065], ["O", 0.0217, 0.0739, 0.6366], ["O", 0.4364, 0.5492, 0.3639], ["O", 0.6969, 0.8545, 0.2835], ["Mg", 0.7199, 0.9481, 0.8178], ["Mg", 0.2419, 0.0554, 0.4063], ["N", 0.8036, 0.7364, 0.6115], ["O", 0.7966, 0.2557, 0.5278], ["O", 0.2397, 0.0354, 0.3368], ["Mg", 0.9393, 0.4191, 0.3813], ["Mg", 0.7409, 0.7156, 0.8234], ["O", 0.4047, 0.236, 0.4013], ["N", 0.858, 0.7553, 0.4821], ["Mg", 0.1074, 0.4287, 0.4824], ["O", 0.5352, 0.2528, 0.3068], ["N", 0.5906, 0.7606, 0.7957], ["Mg", 0.781, 0.3623, 0.6625], ["O", 0.0404, 0.6283, 0.2615], ["Mg", 0.1599, 0.0134, 0.6245], ["Mg", 0.0264, 0.185, 0.3961], ["O", 0.3416, 0.1673, 0.6153], ["N", 0.7761, 0.9864, 0.5402], ["Mg", 0.4541, 0.5712, 0.8268], ["Mg", 0.3925, 0.4912, 0.5425], ["Mg", 0.6766, 0.5911, 0.4988], ["Mg", 0.288, 0.8093, 0.6864], ["Mg", 0.0635, 0.7781, 0.7259], ["Mg", 0.7923, 0.1262, 0.6994], ["N", 0.9112, 0.5554, 0.6929], ["Mg", 0.6716, 0.438, 0.2936], ["O", 0.5582, 0.6741, 0.511], ["O", 0.7306, 0.2481, 0.7269], ["N", 0.7836, 0.1271, 0.8548], ["Mg", 0.2066, 0.8686, 0.5305], ["Mg", 0.1676, 0.6182, 0.5724], ["O", 0.1974, 0.885, 0.8717], ["Mg", 0.1816, 0.6452, 0.3073], ["Mg", 0.8445, 0.5353, 0.8467], ["Mg", 0.8108, 0.1703, 0.5887], ["N", 0.9468, 0.4475, 0.8206], ["Mg", 0.8025, 0.8698, 0.3512], ["O", 0.0849, 0.4095, 0.7359], ["Mg", 0.5435, 0.3214, 0.4642], ["O", 0.2558, 0.5477, 0.5285], ["O", 0.744, 0.3825, 0.2358], ["Mg", 0.3754, 0.3235, 0.6555], ["Mg", 0.2312, 0.211, 0.8407], ["O", 0.5852, 0.5028, 0.4362], ["O", 0.8862, 0.9296, 0.8301], ["Mg", 0.0566, 0.2306, 0.6849], ["O", 0.2404, 0.2869, 0.7077], ["Mg", 0.4217, 0.0042, 0.4682], ["Mg", 0.9547, 0.1109, 0.8647], ["N", 0.9318, 0.2654, 0.2538], ["Mg", 0.2739, 0.8999, 0.3155], ["O", 0.0449, 0.2426, 0.5182], ["Mg", 0.7934, 0.6363, 0.7219], ["O", 0.5099, 0.7966, 0.5991], ["Mg", 0.7932, 0.773, 0.2462], ["Mg", 0.0505, 0.7859, 0.2295], ["Mg", 0.3901, 0.3969, 0.4181], ["Mg", 0.999, 0.0814, 0.5631], ["O", 0.105, 0.0832, 0.8926], ["Mg", 0.3902, 0.6317, 0.6394], ["Mg", 0.0428, 0.9077, 0.8551], ["O", 0.9404, 0.0657, 0.338], ["Mg", 0.7414, 0.5168, 0.3962], ["Mg", 0.5725, 0.6367, 0.3097], ["Mg", 0.2297, 0.3896, 0.7702], ["Mg", 0.4957, 0.1594, 0.6432], ["Mg", 0.8287, 0.4334, 0.7592], ["Mg", 0.6101, 0.7554, 0.7199], ["O", 0.2097, 0.2388, 0.2955], ["Mg", 0.6527, 0.2862, 0.555], ["O", 0.0935, 0.0794, 0.4306], ["O", 0.3661, 0.3326, 0.5017], ["Mg", 0.1545, 0.7122, 0.4247], ["O", 0.1947, 0.3615, 0.4265], ["Mg", 0.7566, 0.5363, 0.2026], ["O", 0.9638, 0.8455, 0.2865], ["O", 0.4863, 0.1659, 0.5105], ["O", 0.9278, 0.1242, 0.7405], ["Mg", 0.5347, 0.1367, 0.7394], ["O", 0.0929, 0.2512, 0.8227], ["Mg", 0.9762, 0.6863, 0.6304], ["Mg", 0.8084, 0.3524, 0.4683], ["N", 0.2181, 0.7672, 0.7607], ["O", 0.7186, 0.9335, 0.6802], ["Mg", 0.2598, 0.5238, 0.3849], ["Mg", 0.3961, 0.7102, 0.495], ["N", 0.6634, 0.8641, 0.4059], ["Mg", 0.6409, 0.5433, 0.6292], ["Mg", 0.7036, 0.0612, 0.3913], ["O", 0.6877, 0.3269, 0.4144], ["Mg", 0.335, 0.1722, 0.5441], ["O", 0.5073, 0.0176, 0.405], ["O", 0.9104, 0.2796, 0.6484], ["O", 0.6877, 0.338, 0.8762], ["O", 0.5913, 0.574, 0.8758], ["O", 0.3898, 0.8712, 0.5191], ["O", 0.3807, 0.7971, 0.3157], ["Mg", 0.3577, 0.2259, 0.3221], ["Mg", 0.6734, 0.7957, 0.5785], ["Mg", 0.5616, 0.9564, 0.5567], ["Mg", 0.1769, 0.2248, 0.4805], ["Mg", 0.6407, 0.195, 0.2639], ["N", 0.1252, 0.0031, 0.5421], ["Mg", 0.2808, 0.9347, 0.8044], ["Mg", 0.1286, 0.5694, 0.7884], ["N", 0.3979, 0.3605, 0.8051], ["O", 0.6107, 0.5852, 0.6987], ["O", 0.4518, 0.0002, 0.687], ["O", 0.7336, 0.6642, 0.353], ["O", 0.8941, 0.7152, 0.8737], ["Mg", 0.3114, 0.1966, 0.7507], ["Mg", 0.4629, 0.8292, 0.3867], ["N", 0.6291, 0.5655, 0.2515], ["O", 0.7214, 0.4475, 0.5085], ["Mg", 0.9577, 0.6881, 0.3232], ["Mg", 0.0533, 0.49, 0.6796], ["O", 0.2407, 0.9103, 0.2425], ["O", 0.4742, 0.2609, 0.7098], ["O", 0.8409, 0.4874, 0.3351], ["Mg", 0.9368, 0.8034, 0.5542], ["O", 0.6723, 0.0881, 0.3188], ["N", 0.7243, 0.5313, 0.7895], ["H", 0.9252, 0.2567, 0.2161], ["H", 0.5477, 0.5214, 0.228], ["H", 0.5471, 0.006, 0.1925], ["H", 0.3213, 0.9492, 0.2227], ["H", 0.5913, 0.6004, 0.9097], ["H", 0.8629, 0.7148, 0.907], ["H", 0.1777, 0.7967, 0.8822], ["H", 0.1415, 0.08, 0.9243]]}, "definitions": "The barrier for holes is the channel's valence edge less the insulator's, and that for electrons is the insulator's conduction edge less the channel's. By our own rule, the glass's valence edge passes over one filled level for every 20 anions, which in oxides usually puts it 0.2 to 0.7 eV under the highest, and with nitrogen can put it further. Its conduction edge passes over up to as many empty levels that are spread over fewer than ten atoms.", "run_times": ["r²SCAN and HSE06 on the channel in our DFT code, 2 runs (3 to 12 atoms): 24 to 45 s each on 16 vCPUs (AMD EPYC, Intel Xeon).", "melt, quench and vibrations of the glass with PET-MAD, 6 runs (136 atoms): 2,658 to 3,147 s each on 4 vCPUs (AMD EPYC).", "r²SCAN relaxation of the glass in our DFT code, 6 runs (136 atoms): 67 to 724 s each on 16 vCPUs (AMD EPYC, Intel Xeon).", "levels of the glass in our DFT code, once with HSE06 and twice with dielectric-dependent PBE0, 6 runs (136 atoms): 313 to 885 s each on 16 vCPUs (AMD EPYC, Intel Xeon).", "melt and quench of the film with PET-MAD, 16 runs (172 atoms): 2,345 to 2,972 s each on 4 vCPUs (AMD EPYC).", "relaxation of the sheet on the film with PET-MAD and D3, 16 runs (208 atoms): 515 to 872 s each on 4 vCPUs (AMD EPYC).", "r²SCAN+rVV10 relaxation of the stack in our DFT code, 16 runs (208 atoms): 94 to 367 s each on 16 vCPUs (AMD EPYC, Intel Xeon)."]}